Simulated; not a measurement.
{"formula": "YCoGa", "space_group": "Pnma", "property": "magnetic moments under pressure", "method": {"name": "r²SCAN, from cells of slightly less and more volume with the shape and atoms relaxed, at 0 K", "program": "dft", "known_error": "In our tests of r²SCAN on three strongly magnetic metals, the net moment's fall with pressure was within 12% of the measured one in two of them, but three times too small in YFe₂, and in 29 crystals whose d ln m/d ln V was 1 or more, another meta-GGA found no magnetic order in half, and typically differed by a factor of two in the rest."}, "notes": ["The remaining notes are on the crystal's structure and ground state.", "r²SCAN puts the magnetic metals Cr, Fe and Co too low in energy beside many of their compounds, so one that has been made can seem unstable, most of all where that element is among its competing phases.", "A non-collinear magnetic order, of which none was calculated, may be lower.", "r²SCAN can give a metal moments that are too large, or that the real one lacks, and can choose the wrong order."], "caution": "The crystal's structure or ground state is in some doubt; see the notes after the results.", "structure": {"cell": {"a": 7.214, "b": 4.418, "c": 6.85}, "sites": [["Y", "4c", 0.0206, 0.25, 0.1956], ["Co", "4c", 0.3447, 0.25, 0.9285], ["Ga", "4c", 0.1938, 0.25, 0.6041]], "relaxed_in": "r²SCAN", "starting_structure": "a calculated one from the Materials Project"}, "values": {"log_moment_slope_with_log_volume": 1.34, "hydrostatic_bulk_modulus_GPa": 79.7}, "ground_state": {"method": "r²SCAN", "program": "dft", "energy_above_hull_meV_per_atom": 52, "magnetic_order": "antiferromagnetic"}, "notes_on_the_results": {"notes": ["With 2% less and more volume (steps of 0.02 in ln V), and the shape and atoms relaxed, in the same magnetic order, the pressure changes by +1.66 and −1.53 GPa, which is a bulk modulus of 79.7 GPa. Each 1% of volume changes a by 0.33%, b by 0.23% and c by 0.44%.", "The integral of the spin density's size, which is 0.64 μB per atom, changes by −2.81% when squeezed and by +2.55% when stretched, so d ln m/d ln V is 1.34.", "The remaining notes are on the crystal's structure and ground state.", "Learned potentials relaxed some other structures of this formula and put them higher, and DFT didn't calculate them, so one may still be lower."]}, "run_times": {"this_property": ["r²SCAN relaxation in a fixed cell, 6 runs (12 atoms, 400 k-points, spin-polarised): from 34 s (1 step) to 73 s (4 steps) on 16 vCPUs (AMD EPYC), summing to 5.7 min."]}}